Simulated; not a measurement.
{"series": "Guests put into the same voids of amorphous Ti₄₂C₁₇N₄₁, in which only the guest changes", "guest": "Bi", "host": "amorphous Ti₄₂C₁₇N₄₁", "what": "One extra Bi atom, put in turn into each cell's roomiest void and the roomiest that lies 4.5 Å or more from that, and the lowest way that was found out of the place in which it comes to rest. That can be the site of a host atom, which it has pushed away. These are single hops, often uphill or with neighbours moving too, and not a path across the film.", "method": "Plane-wave PAW DFT in our DFT code, in neutral cells at the host's own lattice, with a Gaussian smearing of 0.1 eV and no vibrational terms. r²SCAN relaxed the atoms to about 0.025 eV/Å, and ran climbing-image elastic bands to 0.06, at the one k-point (¼, ¼, ¼) and without the program's default test that a top has only one unstable direction. Its energies are single points with a search for lower electronic states, on a shifted 2×2×2 mesh, with a smooth cutoff centred on 510 eV, and are extrapolated to no smearing. PBEsol and RPBE have the same structures, scaled to the host's volume in that functional, with no relaxation or search of their own, so a very low barrier can come out negative. They start from r²SCAN's state, or for a foreign guest from V to Ni afresh, with a moment on it.", "search": "The learned potential PET-MAD-S 1.6 let the guest fall, up to six times, to any lower state that it found within 2 Å or behind a barrier under 0.3 eV. It then pulled it in up to 16 directions until it rested in a well 2 Å or more away, and relaxed up to six of those paths. r²SCAN ran up to four of the lowest. From r²SCAN's start, another learned potential then made bands to up to 32 points around the guest, and r²SCAN ran up to three of the lowest. Where r²SCAN met a lower start, both searches proposed again from there, for up to six rounds in all. r²SCAN's lowest band from the last start that moves the guest 1.8 Å or more is given, with any that ends in a well preferred.", "definitions": "The solution energy is the cell's with the guest, less the host's and that of an atom of the guest's element. Where the host relaxed to a lower state once the guest was taken out, that state is the reference (host_settled_by_eV). The barrier is the path's top over its start, and the top over the element is the sum of those two. Any settling of the glass along the path counts in its top and end. Where the guest's resting place includes the chief moves of a still lower state, which the same cell reached once a guest was taken out in another run, that one is the reference (host_settled_in_another_run_by_eV). An element's reference is its crystal, relaxed in each functional: rhombohedral Bi. A rate is (kT/h) exp(−barrier/kT), with that prefactor assumed, for a guest that is already at the start. It ignores the hop back, and so is no rate of diffusion. Neighbours lie within 0.45 Å of the sum of the two covalent radii. Charges and volumes are Bader's, and are null where the program warned of unstable basins at or beside the guest, and for Be, whose charges proved erratic. Moments are Hirshfeld's, and in a host that is otherwise no magnet a small one on the cell alone may be an artefact. atoms_near lists those within 3.6 Å of the guest, by their x, y and z from it in Å. band is at the one k-point, and gives each image's distance of the guest from its start in Å, and its energy in eV. Of the other bands, an unfinished one was usually stopped as too high, so its top is no saddle, and one to no well ends under 0.05 eV below its top. band's_warnings are the program's own codes. estimated_change_at_a_relaxed_volume_eV comes from the pressures and the bulk modulus, and isn't included in any value.", "lab_check": "This missed its check. It rests on three loose measurements of Cu's activation energy, with a mark of 25% on average. The last probably includes the energy of solution, and our mean top over the element is 58% under it. We found no value that we could use for amorphous Ta–N, Ta–Si–N, Ti–Si–N, W–N or a carbide. In 32 scored cases in metallic glasses the same barrier was on average 53% off, and too low in all. So these single hops' barriers and rates shouldn't be taken for those of long-range diffusion. No solution energy was checked.", "known_errors": "Sites differ, so in nitrides and carbides a case's mean solution energy has a standard error of about 0.24 eV (34% of its typical size), and its mean barrier one of 0.23 eV (18%). In other hosts those are 0.16 eV (26%) and 0.18 eV (16%). A missed path leaves a barrier too high, and a missed site leaves a solution energy too high and usually its barrier too low. A settling of the glass that no run exposed counts as binding, and leaves a solution energy too low. The later rounds of the search lowered the first round's top by over 0.1 eV in 161 of 791 voids. In 5% of hops the motion across the top is chiefly the host's, so the barrier of the guest's own step may differ. In 15 cases, a search twice as hard from another seed moved 90 solution energies by a mean of 0.24 eV (31% of their mean size): 22 down and 14 up by over 0.1 eV, and at worst by 2.0. It moved 88 barriers by a mean of 0.29 eV (22% of their mean size): 22 down and 24 up by over 0.1 eV, and at worst by 2.5. It moved those 15 cases' mean barriers by a mean of 0.16 eV (12% of their mean size). Going from the one k-point to the mesh moved 1309 barriers of voids and vacancies by a mean of 0.05 eV (5% of their mean size), and a 3×3×3 mesh then moved 16 voids' barriers by a mean of 0.02 eV (1% of their mean size). VASP's r²SCAN, on the same structures, differed from 23 barriers by a mean of 0.005 eV (0.5% of their mean size). The test of a top's order left 13 voids' barriers unchanged, 12 of them in metallic glasses. Three more, in trial cells of nitrides, gave no comparison, as the repeat found a lower start. No larger cell was tried.", "the_host": {"cells": "3 periodic cells with no surface, chosen from four or five for a low energy and no strong Bragg peak, though so small a cell can be partly ordered or demixed. Learned potentials quenched them from the melt (NEP89, under 1 GPa, at about 100 K/ps; PET-MAD-S 1.6 at about 800 K/ps), with springs to keep hot anions from pairing. The learned PET-MAD-S 1.6 annealed each briefly and kept whichever of 380 or more local disturbances, swaps of unlike atoms among them, lowered it, and r²SCAN relaxed it to about zero stress. Such a glass can still settle further, and a deposited film can be more porous, less pure or crystalline.", "atoms_in_a_cell": {"C": 20, "N": 50, "Ti": 50}, "in_r²SCAN_without_spin": {"density_g_cm3": 4.28, "one_cell's_rough_bulk_modulus_GPa": 150, "states_at_the_Fermi_level_per_eV_and_atom": 0.25, "mean_Bader_charges_e": {"C": -0.75, "N": -1.59, "Ti": 1.89}}}, "over_the_voids": {"solution_energy_eV": {"count": 6, "mean": {"r²SCAN": 1.8, "PBEsol": 1.16, "RPBE": 1.98}, "r²SCAN's_range": [2.74], "r²SCAN's_standard_error": 0.28, "methods'_agreement_beyond_0.05_eV": {"on_each_member's_sign": {"agree": 6, "disagree": 0}, "on_each_pair's_order": {"agree": 14, "disagree": 1}}}, "barrier_eV": {"count": 6, "mean": {"r²SCAN": 1.96, "PBEsol": 1.9, "RPBE": 1.75}, "r²SCAN's_range": [0.63, 2.78], "r²SCAN's_standard_error": 0.35, "methods'_agreement_beyond_0.05_eV": {"on_each_member's_sign": {"agree": 6, "disagree": 0}, "on_each_pair's_order": {"agree": 13, "disagree": 1, "too_close_to_tell": 1}}}, "top_over_the_element_eV": {"count": 6, "mean": {"r²SCAN": 3.76, "PBEsol": 3.06, "RPBE": 3.73}, "r²SCAN's_range": [3.29], "r²SCAN's_standard_error": 0.21, "methods'_agreement_beyond_0.05_eV": {"on_each_member's_sign": {"agree": 6, "disagree": 0}, "on_each_pair's_order": {"agree": 12, "disagree": 3}}}}, "voids": [{"cell": 1, "doubts": ["Some of these results are doubtful; see the notes after them."], "solution_energy_eV": {"PBEsol": 0.2, "RPBE": 1.16}, "barrier_eV": {"r²SCAN": 2.78, "PBEsol": 2.58, "RPBE": 2.46}, "top_over_the_element_eV": {"r²SCAN": 3.54, "PBEsol": 2.78, "RPBE": 3.62}, "end_over_start_eV": {"r²SCAN": 2.39, "PBEsol": 2.35, "RPBE": 2.18}, "log10_of_the_hop's_rate_per_s": {"100 °C": {"r²SCAN": -24.7, "PBEsol": -22.0, "RPBE": -20.3, "spread": 4.4}, "400 °C": {"r²SCAN": -7.7, "PBEsol": -6.2, "RPBE": -5.3, "spread": 2.4}}, "host_settled_by_eV": {"r²SCAN": 1.18}, "in_r²SCAN": {"start's_distance_from_the_void_Å": 1.1, "at_the_start": {"neighbours": {"C": {"count": 1, "shortest_Å": 2.27, "mean_Å": 2.27}, "N": {"count": 2, "shortest_Å": 2.3, "mean_Å": 2.36}, "Ti": {"count": 4, "shortest_Å": 3.0, "mean_Å": 3.29}}, "charge_e": 1.27, "volume_Å³": 22.6, "moment_μB": 0.0, "atoms_near": "C 0.00 1.74 -1.46; N -1.94 -0.72 -1.00; N 1.07 -1.38 -1.67; N 2.87 0.00 0.50; C -2.27 0.81 1.67; Ti -0.63 -1.05 -2.74; C -0.77 2.83 -1.16; N 1.08 2.65 1.40; C 0.57 1.54 -2.76; N -0.82 -3.11 0.00; Ti -0.58 0.00 3.21; N -1.59 1.58 2.43; Ti 2.80 -1.77 -0.52; C -0.11 3.17 1.15; C -1.04 3.35 0.12; Ti -3.41 -0.59 0.68"}, "host_atoms_displaced_over_1_Å_at_the_start": {"C": 1, "N": 2, "Ti": 4}, "rise_in_the_cell's_pressure_on_insertion_GPa": -0.13, "estimated_change_at_a_relaxed_volume_eV": {"solution_energy": 0.01, "barrier": -0.11}, "at_the_top": {"neighbours": {"C": {"count": 2, "shortest_Å": 2.23, "mean_Å": 2.41}, "N": {"count": 2, "shortest_Å": 2.4, "mean_Å": 2.41}, "Ti": {"count": 6, "shortest_Å": 2.77, "mean_Å": 3.16}}, "charge_e": 1.09, "volume_Å³": 21.9, "moment_μB": 0.0, "atoms_near": "C -2.02 0.07 -0.94; N 1.23 -1.59 1.31; N -0.54 1.29 1.98; C -1.27 -0.01 -2.26; N 2.16 0.33 -1.61; Ti 1.25 0.06 2.47; Ti 2.74 -0.80 -0.15; C -2.61 1.28 -0.55; C -1.80 1.71 1.77; Ti 0.83 -0.61 -2.94; N -0.46 -2.91 -1.12; C -0.57 0.88 -3.05; N 0.96 2.75 -1.41; Ti -2.27 -1.95 -1.50; C -2.71 1.85 0.71; C 3.03 0.64 1.31; Ti 2.60 2.12 -0.42; Ti 1.16 -3.28 0.15"}, "moving_most_across_the_top": "the guest", "at_the_end": {"neighbours": {"C": {"count": 2, "shortest_Å": 2.34, "mean_Å": 2.49}, "N": {"count": 2, "shortest_Å": 2.34, "mean_Å": 2.45}, "Ti": {"count": 5, "shortest_Å": 2.9, "mean_Å": 3.0}}, "charge_e": 0.82, "volume_Å³": 21.4, "moment_μB": 0.0}, "jump_Å": 3.05, "neighbours_left_behind": 6, "other_atoms_that_moved_over_1_Å": [], "band": [[0.0, 0.0], [0.3, 0.18], [0.6, 0.41], [0.7, 0.56], [0.8, 0.8], [1.0, 1.44], [1.4, 2.24], [1.8, 2.55], [2.3, 2.8], [2.9, 2.52], [3.0, 2.41]], "other_bands'_tops_eV": ["2.80", "3.12", "2.71 (to no well)"], "moved_with_spin": false, "rise_in_the_cell's_pressure_from_start_to_top_GPa": 1.01}, "notes_on_the_results": {"doubts": ["The host settled by 1.2 eV around this guest, so its cell is no longer quite the one that other guests met."]}}, {"cell": 1, "solution_energy_eV": {"r²SCAN": 2.27, "PBEsol": 1.76, "RPBE": 2.46}, "barrier_eV": {"PBEsol": 2.46, "RPBE": 2.4}, "top_over_the_element_eV": {"PBEsol": 4.21, "RPBE": 4.86}, "end_over_start_eV": {"PBEsol": 2.03, "RPBE": 1.92}, "log10_of_the_hop's_rate_per_s": {"100 °C": {"r²SCAN": -19.2, "PBEsol": -20.3, "RPBE": -19.5, "spread": 1.1}, "400 °C": {"r²SCAN": -4.6, "PBEsol": -5.2, "RPBE": -4.8, "spread": 0.6}}, "host_settled_in_another_run_by_eV": {"r²SCAN": 0.27}, "in_r²SCAN": {"start's_distance_from_the_void_Å": 1.1, "at_the_start": {"neighbours": {"C": {"count": 1, "shortest_Å": 2.62, "mean_Å": 2.62}, "N": {"count": 1, "shortest_Å": 2.14, "mean_Å": 2.14}, "Ti": {"count": 6, "shortest_Å": 2.82, "mean_Å": 3.04}}, "charge_e": 0.59, "volume_Å³": 22.7, "moment_μB": 0.0}, "host_atoms_displaced_over_1_Å_at_the_start": {"C": 2, "N": 1, "Ti": 1}, "rise_in_the_cell's_pressure_on_insertion_GPa": 1.81, "estimated_change_at_a_relaxed_volume_eV": {"solution_energy": -0.1, "barrier": -0.05}, "at_the_top": {"neighbours": {"C": {"count": 1, "shortest_Å": 2.38, "mean_Å": 2.38}, "Ti": {"count": 4, "shortest_Å": 2.76, "mean_Å": 3.05}}, "charge_e": 0.02, "volume_Å³": 30.7, "moment_μB": 0.0, "atoms_near": "C 2.01 -0.92 0.89; C 1.90 -1.95 -0.07; Ti -2.58 -0.59 -0.79; Ti -1.71 1.73 1.78; N -2.57 0.00 1.63; N -1.57 -0.53 -2.56; N 2.94 0.05 1.06; C 2.34 -1.66 -1.34; Ti 0.37 3.10 -0.63; C -0.60 -2.94 1.11; Ti 1.64 -0.11 2.77; N -0.07 1.49 3.02; C 2.06 -1.20 -2.49; N 2.10 2.69 0.59; N -1.12 3.21 0.68; N 0.36 -3.07 1.84"}, "moving_most_across_the_top": "the guest", "at_the_end": {"neighbours": {"C": {"count": 3, "shortest_Å": 2.54, "mean_Å": 2.56}, "N": {"count": 1, "shortest_Å": 2.55, "mean_Å": 2.55}, "Ti": {"count": 6, "shortest_Å": 2.73, "mean_Å": 3.09}}, "charge_e": 0.08, "volume_Å³": 29.8, "moment_μB": 0.0}, "jump_Å": 3.04, "neighbours_left_behind": 5, "other_atoms_that_moved_over_1_Å": ["Ti 2.0", "C 1.3", "C 1.2"], "band": [[0.0, 0.0], [0.1, 0.22], [0.4, 0.51], [0.6, 1.21], [1.4, 1.88], [2.2, 2.3], [3.0, 1.86]], "other_bands'_tops_eV": ["2.83", "2.80 (unfinished)", "3.48 (unfinished)", "3.48 (unfinished)"], "proposed_paths_that_gave_no_band": 1, "moved_with_spin": false, "rise_in_the_cell's_pressure_from_start_to_top_GPa": 0.43}}, {"cell": 2, "solution_energy_eV": {"r²SCAN": 1.88, "PBEsol": 1.46, "RPBE": 2.04}, "barrier_eV": {"r²SCAN": 1.41, "PBEsol": 0.94, "RPBE": 1.25}, "top_over_the_element_eV": {"r²SCAN": 3.29, "PBEsol": 2.4, "RPBE": 3.29}, "end_over_start_eV": {"r²SCAN": 1.18, "PBEsol": 0.73, "RPBE": 1.11}, "log10_of_the_hop's_rate_per_s": {"100 °C": {"r²SCAN": -6.2, "PBEsol": 0.2, "RPBE": -4.0, "spread": 6.4}, "400 °C": {"r²SCAN": 2.6, "PBEsol": 6.1, "RPBE": 3.8, "spread": 3.5}}, "in_r²SCAN": {"start's_distance_from_the_void_Å": 0.4, "at_the_start": {"neighbours": {"N": {"count": 1, "shortest_Å": 2.4, "mean_Å": 2.4}, "Ti": {"count": 9, "shortest_Å": 2.77, "mean_Å": 3.09}}, "charge_e": -0.09, "volume_Å³": 26.0, "moment_μB": 0.0, "atoms_near": "N -1.93 -0.90 1.11; N 1.71 2.05 -0.33; Ti 1.17 -2.27 -1.06; Ti -0.18 -0.36 -2.85; C -2.97 -0.17 0.54; N -0.46 2.17 2.06; Ti -2.61 1.24 -1.02; N -1.23 2.74 -0.72; Ti 1.19 1.17 2.60; Ti -1.91 0.72 2.35; Ti -0.79 -2.07 2.26; Ti 3.15 0.29 -0.21; N 1.69 -1.01 -2.50; Ti 1.98 -1.56 1.95; N 2.74 0.29 1.71; N 0.71 -2.96 1.19; N -1.92 0.45 -2.61; Ti 0.10 3.29 0.57; C 2.94 -1.71 -0.15; C 0.73 -0.84 3.40"}, "host_atoms_displaced_over_1_Å_at_the_start": {"N": 1}, "rise_in_the_cell's_pressure_on_insertion_GPa": 2.25, "estimated_change_at_a_relaxed_volume_eV": {"solution_energy": -0.14, "barrier": 0.08}, "at_the_top": {"neighbours": {"N": {"count": 3, "shortest_Å": 2.45, "mean_Å": 2.45}, "Ti": {"count": 5, "shortest_Å": 2.79, "mean_Å": 3.05}}, "charge_e": 0.83, "volume_Å³": 24.1, "moment_μB": 0.0, "atoms_near": "N -1.67 0.80 1.60; N 0.49 -2.16 -1.04; N 0.82 -1.35 1.90; Ti 0.22 1.33 -2.45; Ti -0.29 -2.70 0.92; C 2.86 -0.03 0.35; Ti -0.63 -0.40 2.93; N -0.75 -0.37 -3.01; N 2.10 0.74 -2.21; N -1.95 -1.78 1.71; Ti 2.07 -1.57 -2.00; C -2.72 1.52 1.03; N -1.27 2.41 -1.87; Ti 2.15 0.11 2.51; N -2.95 -0.53 -1.41; C 3.25 -1.27 -0.09"}, "moving_most_across_the_top": "the guest", "at_the_end": {"neighbours": {"N": {"count": 3, "shortest_Å": 2.39, "mean_Å": 2.42}, "Ti": {"count": 6, "shortest_Å": 2.78, "mean_Å": 3.12}}, "charge_e": 0.95, "volume_Å³": 22.4, "moment_μB": 0.0}, "jump_Å": 2.21, "neighbours_left_behind": 6, "other_atoms_that_moved_over_1_Å": ["Ti 1.8"], "band": [[0.0, 0.0], [0.1, 0.16], [0.4, 0.67], [0.5, 0.49], [0.8, 0.25], [0.8, 0.18], [0.9, 0.26], [1.0, 0.56], [1.8, 1.31], [2.2, 1.17], [2.2, 1.15]], "band's_warnings": ["neb_end_point"], "other_bands'_tops_eV": ["1.31", "2.87 (unfinished)", "6.04 (unfinished)"], "moved_with_spin": false, "rise_in_the_cell's_pressure_from_start_to_top_GPa": -0.81}}, {"cell": 2, "solution_energy_eV": {"r²SCAN": 2.74, "PBEsol": 1.93, "RPBE": 2.88}, "barrier_eV": {"r²SCAN": 0.63, "PBEsol": 0.62, "RPBE": 0.61}, "top_over_the_element_eV": {"r²SCAN": 3.37, "PBEsol": 2.55, "RPBE": 3.48}, "end_over_start_eV": {"r²SCAN": 0.45, "PBEsol": 0.47, "RPBE": 0.42}, "log10_of_the_hop's_rate_per_s": {"100 °C": {"r²SCAN": 4.3, "PBEsol": 4.5, "RPBE": 4.7, "spread": 0.4}, "400 °C": {"r²SCAN": 8.4, "PBEsol": 8.5, "RPBE": 8.6, "spread": 0.2}}, "in_r²SCAN": {"start's_distance_from_the_void_Å": 1.0, "at_the_start": {"neighbours": {"N": {"count": 3, "shortest_Å": 2.19, "mean_Å": 2.38}, "Ti": {"count": 8, "shortest_Å": 2.82, "mean_Å": 3.24}}, "charge_e": 0.78, "volume_Å³": 23.5, "moment_μB": 0.0, "atoms_near": "N -1.43 0.50 -1.57; N 1.74 0.67 -1.43; N 1.60 1.24 1.66; N -1.59 -0.72 2.02; C -2.43 1.17 -0.81; Ti 1.58 2.33 -0.22; Ti 2.94 -0.27 0.80; Ti -2.48 -1.75 0.49; N 1.78 -1.48 2.12; Ti 0.77 0.14 3.14; N -2.22 -1.93 -1.47; Ti -0.20 -2.26 2.40; Ti -1.24 -1.01 -3.00; C -2.15 2.56 -0.69; N -3.44 0.40 -0.23; Ti 2.26 -1.13 -2.39; Ti -0.61 -3.26 -1.19; N 0.34 -2.19 -2.77"}, "host_atoms_displaced_over_1_Å_at_the_start": {}, "rise_in_the_cell's_pressure_on_insertion_GPa": 1.25, "estimated_change_at_a_relaxed_volume_eV": {"solution_energy": -0.04, "barrier": -0.01}, "at_the_top": {"neighbours": {"C": {"count": 2, "shortest_Å": 2.53, "mean_Å": 2.61}, "N": {"count": 2, "shortest_Å": 2.26, "mean_Å": 2.34}, "Ti": {"count": 5, "shortest_Å": 2.73, "mean_Å": 3.09}}, "charge_e": 0.69, "volume_Å³": 23.9, "moment_μB": 0.0}, "moving_most_across_the_top": "the guest", "at_the_end": {"neighbours": {"C": {"count": 2, "shortest_Å": 2.45, "mean_Å": 2.5}, "N": {"count": 2, "shortest_Å": 2.29, "mean_Å": 2.44}, "Ti": {"count": 4, "shortest_Å": 2.69, "mean_Å": 2.96}}, "charge_e": 0.98, "volume_Å³": 20.9, "moment_μB": 0.0, "cell's_moment_μB": 0.4}, "jump_Å": 1.86, "neighbours_left_behind": 7, "other_atoms_that_moved_over_1_Å": [], "band": [[0.0, 0.0], [0.2, 0.09], [0.7, 0.38], [1.2, 0.64], [1.6, 0.51], [1.8, 0.46], [1.9, 0.47]], "band's_warnings": ["neb_end_point"], "other_bands'_tops_eV": ["0.66", "0.71"], "proposed_paths_that_gave_no_band": 1, "moved_with_spin": false, "rise_in_the_cell's_pressure_from_start_to_top_GPa": 0.13}}, {"cell": 3, "solution_energy_eV": {"r²SCAN": 1.36, "PBEsol": 0.92, "RPBE": 1.73}, "barrier_eV": {"r²SCAN": 2.77, "PBEsol": 2.51, "RPBE": 2.25}, "top_over_the_element_eV": {"r²SCAN": 4.13, "PBEsol": 3.43, "RPBE": 3.97}, "end_over_start_eV": {"r²SCAN": 2.32, "PBEsol": 2.1, "RPBE": 1.71}, "log10_of_the_hop's_rate_per_s": {"100 °C": {"r²SCAN": -24.5, "PBEsol": -21.0, "RPBE": -17.5, "spread": 7.0}, "400 °C": {"r²SCAN": -7.6, "PBEsol": -5.6, "RPBE": -3.7, "spread": 3.9}}, "in_r²SCAN": {"start's_distance_from_the_void_Å": 1.2, "at_the_start": {"neighbours": {"C": {"count": 1, "shortest_Å": 2.54, "mean_Å": 2.54}, "Ti": {"count": 6, "shortest_Å": 2.86, "mean_Å": 2.98}}, "charge_e": -0.58, "volume_Å³": 30.4, "moment_μB": 0.0}, "host_atoms_displaced_over_1_Å_at_the_start": {"C": 1, "N": 2, "Ti": 1}, "rise_in_the_cell's_pressure_on_insertion_GPa": 1.27, "estimated_change_at_a_relaxed_volume_eV": {"solution_energy": -0.04, "barrier": -0.2}, "at_the_top": {"neighbours": {"N": {"count": 1, "shortest_Å": 2.58, "mean_Å": 2.58}, "Ti": {"count": 6, "shortest_Å": 2.68, "mean_Å": 3.1}}, "charge_e": -0.37, "volume_Å³": 31.0, "moment_μB": 0.0, "atoms_near": "N 1.70 0.22 1.93; Ti 2.24 1.42 0.39; Ti -2.17 0.99 1.43; N -2.54 -1.26 0.89; N 0.76 0.20 -2.88; Ti 2.08 -2.26 -0.33; N 0.17 -3.04 0.53; C 1.87 0.48 -2.45; Ti -0.34 -1.49 -2.72; N -1.94 -1.90 -1.80; N -1.72 2.99 0.12; Ti -1.48 -1.82 2.53; N 1.05 -2.58 -2.04; Ti -1.65 -3.06 -0.22"}, "moving_most_across_the_top": "N, 3.0 Å from the guest", "at_the_end": {"neighbours": {"N": {"count": 1, "shortest_Å": 2.31, "mean_Å": 2.31}, "Ti": {"count": 7, "shortest_Å": 2.8, "mean_Å": 3.11}}, "charge_e": 0.07, "volume_Å³": 27.4, "moment_μB": 0.0}, "jump_Å": 2.16, "neighbours_left_behind": 4, "other_atoms_that_moved_over_1_Å": ["Ti 1.7", "N 1.7", "N 1.3", "N 1.2", "C 1.1"], "band": [[0.0, 0.0], [0.1, 0.21], [0.2, 0.43], [0.2, 1.2], [0.1, 1.0], [0.2, 0.39], [0.2, 1.66], [0.3, 1.61], [1.4, 2.8], [2.0, 2.26], [2.2, 2.25]], "band's_warnings": ["neb_end_point"], "other_bands'_tops_eV": ["3.31 (to no well)", "3.42 (unfinished)", "5.17 (unfinished)"], "moved_with_spin": false, "rise_in_the_cell's_pressure_from_start_to_top_GPa": 1.8}}, {"cell": 3, "solution_energy_eV": {"r²SCAN": 1.8, "PBEsol": 0.67, "RPBE": 1.62}, "barrier_eV": {"r²SCAN": 1.8, "PBEsol": 2.29, "RPBE": 1.56}, "top_over_the_element_eV": {"r²SCAN": 3.6, "PBEsol": 2.96, "RPBE": 3.18}, "end_over_start_eV": {"r²SCAN": 0.79, "PBEsol": 1.17, "RPBE": 0.71}, "log10_of_the_hop's_rate_per_s": {"100 °C": {"r²SCAN": -11.5, "PBEsol": -18.1, "RPBE": -8.2, "spread": 9.9}, "400 °C": {"r²SCAN": -0.4, "PBEsol": -4.0, "RPBE": 1.5, "spread": 5.5}}, "in_r²SCAN": {"start's_distance_from_the_void_Å": 3.6, "at_the_start": {"neighbours": {"C": {"count": 1, "shortest_Å": 2.5, "mean_Å": 2.5}, "N": {"count": 2, "shortest_Å": 2.31, "mean_Å": 2.34}, "Ti": {"count": 5, "shortest_Å": 2.88, "mean_Å": 3.14}}, "charge_e": 0.72, "volume_Å³": 25.5, "moment_μB": 0.0, "atoms_near": "N -1.67 -0.44 -1.53; N 0.82 0.76 2.08; C -1.61 -0.69 1.79; Ti 0.41 -1.44 2.46; Ti -0.06 0.07 -2.95; N 2.84 -0.68 0.73; N 1.77 -0.15 -2.43; C -0.19 1.14 2.88; Ti 1.25 -2.93 -0.47; C -1.31 0.22 2.96; Ti -1.64 -2.42 -1.48; N -1.73 2.54 1.14; N -0.45 1.97 -2.65; Ti -3.31 -0.14 -0.49; C -1.65 -2.20 2.13; C -1.37 3.21 0.12; N 1.27 -2.97 1.54; C 3.17 -1.66 -0.11"}, "host_atoms_displaced_over_1_Å_at_the_start": {"N": 2, "Ti": 6}, "rise_in_the_cell's_pressure_on_insertion_GPa": 2.14, "estimated_change_at_a_relaxed_volume_eV": {"solution_energy": -0.11, "barrier": -0.63}, "at_the_top": {"neighbours": {"N": {"count": 1, "shortest_Å": 2.29, "mean_Å": 2.29}, "Ti": {"count": 5, "shortest_Å": 2.75, "mean_Å": 3.04}}, "charge_e": 0.07, "volume_Å³": 30.9, "moment_μB": 0.0, "atoms_near": "N -0.24 -1.08 -2.00; N 1.41 -1.00 2.07; Ti -2.01 -0.36 -1.84; Ti -0.36 -2.81 0.38; Ti 2.02 1.62 -1.24; C 1.83 -1.91 1.20; N -2.22 1.59 -1.52; N -1.08 0.30 3.05; N 3.16 0.86 0.22; Ti 1.31 -2.31 -1.99; Ti -0.78 2.71 -1.95; N 1.52 3.09 -0.21; N 0.75 1.85 -2.90; N -3.41 -0.85 -0.34"}, "moving_most_across_the_top": "N, 2.3 Å from the guest", "at_the_end": {"neighbours": {"N": {"count": 1, "shortest_Å": 2.4, "mean_Å": 2.4}, "Ti": {"count": 5, "shortest_Å": 2.89, "mean_Å": 3.08}}, "charge_e": 0.11, "volume_Å³": 30.6, "moment_μB": 0.0}, "jump_Å": 2.26, "neighbours_left_behind": 7, "other_atoms_that_moved_over_1_Å": ["N 1.5", "Ti 1.3"], "band": [[0.0, 0.0], [0.1, 0.15], [0.0, 0.14], [0.6, 0.61], [1.2, 1.36], [1.6, 1.76], [2.0, 1.86], [2.2, 1.95], [2.1, 1.67], [2.2, 1.05], [2.3, 0.89]], "other_bands'_tops_eV": ["1.96"], "moved_with_spin": false, "rise_in_the_cell's_pressure_from_start_to_top_GPa": 3.21}}], "run_times": ["a search for paths on the learned potential PET-MAD-S 1.6 (121 atoms): 4,151 s on 16 vCPUs (Intel Xeon).", "r²SCAN relaxations and elastic bands in our DFT code, for a guest in a void, 17 runs (121 atoms): 25 to 188 s each on one H100.", "searches for saddles and their ends with a learned potential, and not DFT, 9 runs (121 atoms): 36 to 159 s each on one shared H100.", "a search for paths on the learned potential PET-MAD-S 1.6, 3 runs (121 atoms): 2,252 to 5,454 s each on 4 vCPUs (AMD EPYC).", "searches for lower electronic states, and single points in r²SCAN, PBEsol and RPBE, in our DFT code, 7 runs (120 to 121 atoms): 32 to 101 s each on one H100.", "r²SCAN relaxation of an element's crystal in our DFT code (2 atoms): 18 s on 8 vCPUs (AMD EPYC).", "PBEsol relaxation of an element's crystal in our DFT code (2 atoms): 12 s on 8 vCPUs (AMD EPYC).", "RPBE relaxation of an element's crystal in our DFT code (2 atoms): 13 s on 8 vCPUs (AMD EPYC).", "searches for lower electronic states, and single points in r²SCAN, PBEsol and RPBE, in our DFT code, 3 runs (120 atoms): 31 to 37 s each on one H200."]}